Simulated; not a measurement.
{"formula": "Te", "space_group": "P6_3mc", "property": "effective masses", "method": {"name": "r²SCAN+rVV10 without spin–orbit coupling or phonons, as the bare bands' conductivity masses, averaged over each edge's carriers at 300 K", "program": "The DFT code and BoltzTraP2 26.3.1"}, "notes": ["A carrier's mass is the harmonic mean over directions.", "The distance to the next band is the least at one k-point, among the states within 0.1 eV of the edge.", "Spin–orbit coupling on its heavy atoms can change the masses markedly.", "The remaining notes are on the crystal's structure and ground state.", "The ground state's two gaps alone don't show whether spin–orbit coupling has inverted the bands."], "caution": "Some of these results are doubtful; see the notes after them.", "structure": {"cell": {"a": 4.197, "c": 13.209}, "sites": [["Te", "2a", 0, 0, 0], ["Te", "2b", "1/3", "2/3", 0.1393], ["Te", "2b", "1/3", "2/3", 0.7782]], "relaxed_in": "r²SCAN+rVV10", "starting_structure": "a calculated one from the Open Quantum Materials Database"}, "values": {"electron_mass_mₑ": 0.097, "electron_masses_by_direction_mₑ": {"in the ab plane": 0.085, "along c": 0.13}, "electron_density_of_states_mass_mₑ": 0.16, "effective_density_of_conduction_states_at_300_K_per_cm3": 1.6e+18, "conduction_bottom_at": "Γ", "distance_to_the_next_conduction_band_eV": 0.33, "hole_mass_mₑ": 0.32, "hole_masses_by_direction_mₑ": {"in the ab plane": 0.46, "along c": 0.2}, "hole_density_of_states_mass_mₑ": 0.42, "effective_density_of_valence_states_at_300_K_per_cm3": 6.8e+18, "valence_top_at": "Γ", "distance_to_the_next_valence_band_eV": 0.56}, "measured": ["Measured on Te (P3121): electron mass 0.08 m_e (density-of-states).", "Measured on Te (P3121): electron mass 0.186 m_e (single crystal, in the basal plane, at photon energy 73.4 meV, nonparabolic band, cyclotron resonance).", "Measured on Te (P3121): electron mass 0.079 m_e (single crystal, along c, 300 K, at photon energy 44.3 meV, nonparabolic band, cyclotron resonance).", "Measured on Te (P3121): electron mass 0.1 m_e (in the basal plane, 300 K).", "Measured on Te (P3121): electron mass 0.07 m_e (along c).", "Measured on Te (P3121): hole mass 0.19 m_e (density-of-states).", "Measured on Te (P3121): hole mass 0.108 m_e (in the basal plane).", "Measured on Te (P3121): hole mass 0.26 m_e (along c).", "Measured on Te (trigonal, P3121): hole mass 0.114 m_e (in the basal plane).", "Measured on Te (P3121): hole mass 0.22 m_e (along c).", "Measured on Te (P3121): hole mass 0.19 m_e.", "Measured on Te (P3121): hole mass 0.109 m_e (single crystal, in the basal plane, low temperature, small systematic error from permittivity used, cyclotron resonance).", "Measured on Te (P3121): hole mass 0.264 m_e (single crystal, along c, low temperature, small systematic error from permittivity used, cyclotron resonance)."], "ground_state": {"method": "r²SCAN+rVV10", "program": "dft", "energy_above_hull_meV_per_atom": 82, "magnetic_order": "none"}, "notes_on_the_results": {"notes": ["Spin–orbit coupling may invert these bands, which would make these masses false.", "The remaining notes are on the crystal's structure and ground state.", "The crystal lies 82 meV per atom above another structure of this formula, a measured one (COD 9008580) in space group P3_221, whose strongest bonds, judged by their lengths, form chains.", "In r²SCAN+rVV10, a gap as narrow as this crystal's is often half the real one, or less."], "on_the_method": {"known_error": "Spin–orbit coupling takes much of this crystal's gap, so these masses can be far off, which our tests don't cover."}}, "run_times": {"this_property": ["r²SCAN+rVV10 single point with band energies (6 atoms, 192 k-points, bands at 42 k-points): 20 s on 4 vCPUs (Intel Xeon).", "r²SCAN+rVV10 single point with band energies, 5 runs (6 atoms, 192 k-points): from 11 s (bands at 169 k-points) to 24 s (bands at 320 k-points) on 16 vCPUs, summing to 75 s.", "BoltzTraP2, band interpolation and Boltzmann transport (6 atoms, 5 bands, 607 irreducible k-points): 39 s on 4 vCPUs (AMD EPYC).", "Together these used 24 vCPU-minutes."]}}